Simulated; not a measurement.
{"formula": "InGaSe2", "space_group": "I4/mcm", "property": "surface energy and work function", "of": {"face": "(1 0 1)", "termination": "Se, with InGa at 0.43 Å beneath it as cut"}, "method": {"name": "r²SCAN+rVV10 on a slab", "program": "dft", "known_error": "In our r²SCAN tests, work functions were 0.2 eV too low on average and up to 0.7 (37 faces of 16 crystals), and five elements' mean surface energies within 21% of measurement; compounds' are untested."}, "notes": ["The surface stress is rough: in our test on one face of a metal, it went from 0.8 to 1.9 N/m with the mesh and the thickness.", "The cut breaks 9.8 In–Se (3.39 Å), 4.9 Ga–Se (2.43 Å) and 2.4 In–In (3.15 Å) bonds per nm², for the two new faces together.", "The slab is bare and stoichiometric. A learned potential (PET-OMat) chose its cut and starting positions, from which r²SCAN+rVV10 relaxed it, with its middle held. A reconstruction may have been missed, and no other thickness was tried.", "The remaining notes are on the crystal's structure and ground state.", "A real form can lie above another if it is made at high pressure or temperature. DFT can also misrank two forms, as r²SCAN puts rutile above anatase, and hcp Co above bcc."], "caution": "Some of these results are doubtful; see the notes after them.", "structure": {"cell": {"a": 8.016, "c": 6.296}, "sites": [["In", "4a", 0, 0, 0.25], ["Ga", "4b", 0, 0.5, 0.25], ["Se", "8h", 0.1632, 0.6632, 0]], "relaxed_in": "r²SCAN+rVV10", "starting_structure": "a calculated one from the Materials Project", "slab": {"atoms": 24, "thickness_A": 14.9, "surface_cell": {"a": 6.48, "b": 6.48, "gamma": 76.4}}}, "values": {"surface_energy_J_per_m2": 0.52, "work_function_eV": null, "tensile_surface_stress_averaged_over_directions_N_per_m": -0.3, "outer_atoms_move_out_from_slab_middle_A": {"Se": 0.22}}, "ground_state": {"method": "r²SCAN+rVV10", "program": "dft", "energy_above_hull_meV_per_atom": 86, "magnetic_order": "none"}, "notes_on_the_results": {"notes": ["The crystal has next to no gap, but the slab has one of 0.83 eV, and its Fermi level is taken at the middle of that. So its levels are unreliable, and aren't given as values.", "Relaxed in a learned potential, the crystal itself gains a little by distorting, which may have lowered this surface energy by up to 0.04 J/m².", "The remaining notes are on the crystal's structure and ground state.", "Another structure of this formula, one from the Materials Project in space group I4/mcm too but with its atoms arranged differently, lies 47 meV per atom below the crystal.", "The ground state's bands, in r²SCAN+rVV10, touch or overlap only slightly, and that functional can close a real gap."]}, "run_times": {"this_property": ["The learned potential PET-OMat, first guess at the structure, which DFT may not use (8 atoms): 12 s on 4 vCPUs (Intel Xeon).", "The learned potential PET-OMat, screening and relaxations of candidate slabs, 4 runs (at most 112 atoms): from 50 s (1 face) to 4.0 min (13 faces) on 16 vCPUs, summing to 7.8 min.", "r²SCAN+rVV10 relaxation in a fixed cell, 4 runs (cell with vacuum): from 62 s (24 atoms, 36 k-points, 5 steps) to 98 s (40 atoms, 18 k-points, 6 steps) on 16 vCPUs (AMD EPYC), summing to 5.4 min.", "r²SCAN+rVV10 single point, 7 runs: from 22 s (8 atoms, 1,134 k-points) to 88 s (40 atoms, 36 k-points, cell with vacuum) on 16 vCPUs (AMD EPYC), summing to 6.3 min.", "r²SCAN+rVV10 single point with band energies, 3 runs (cell with vacuum): from 60 s (24 atoms, 81 k-points, bands at 20 k-points) to 2.3 min (40 atoms, 36 k-points, bands at 17 k-points) on 16 vCPUs (AMD EPYC), summing to 4.7 min.", "Together these used 6.5 vCPU-hours.", "These runs were for 4 cuts of its faces together."]}}